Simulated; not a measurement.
{"formula": "Rb2ZnCl2F2", "space_group": "I4/mmm", "property": "electric field gradients and quadrupole couplings", "method": {"name": "r²SCAN", "program": "dft", "known_error": "In our tests on 74 crystals, 83 quadrupole couplings of various elements lay typically 10% from the measured ones, and within 25% four times in five, though small ones can be far off."}, "notes": ["The gradients are for atoms at rest. Vzz is the tensor's principal value of largest size. A coupling is the size of eQVzz/h, for the isotope's tabulated quadrupole moment Q (Stone, IAEA, INDC(NDS)-0833, 2021).", "The remaining notes are on the crystal's structure and ground state.", "The gap of a halide in r²SCAN is typically 25 to 35% too narrow, by our tests."], "values": {"sites": {"Rb": {"Vzz_1e21_V_per_m2": 3.45, "asymmetry": 0.0, "isotope": "87Rb", "quadrupole_coupling_size_MHz": 11.1, "highest_NQR_line_MHz": 5.56}, "Zn": {"Vzz_1e21_V_per_m2": -5.6, "asymmetry": 0.0, "isotope": "67Zn", "quadrupole_coupling_size_MHz": 16.5, "highest_NQR_line_MHz": 4.96}, "Cl": {"Vzz_1e21_V_per_m2": 10.5, "asymmetry": 0.0, "Vzz_axis": "along c (towards a neighbouring Zn)", "isotope": "35Cl", "quadrupole_coupling_size_MHz": 20.7, "highest_NQR_line_MHz": 10.4}, "F": {"Vzz_1e21_V_per_m2": 8.88, "asymmetry": 0.2}}}, "structure": {"cell": {"a": 4.458, "c": 15.236}, "sites": [["Rb", "4e", 0, 0, 0.3767], ["Zn", "2a", 0, 0, 0], ["Cl", "4e", 0, 0, 0.1531], ["F", "4c", 0, 0.5, 0]], "relaxed_in": "r²SCAN", "starting_structure": "a calculated one from the Alexandria database"}, "ground_state": {"method": "r²SCAN", "program": "dft", "energy_above_hull_meV_per_atom": 50, "magnetic_order": "none"}, "notes_on_the_results": {"notes": ["By Löwdin's projections, Cl's p orbital along the axis of Vzz holds 1.82 electrons, and the two across it 1.95 each on average. These counts move charge from anions to cations, so they compare only between sites with like neighbours, and to about 0.03 electron. In our tests an imbalance of under 0.2 electron followed the gradient poorly."]}, "run_times": {"this_property": ["r²SCAN single point with electric field gradients (7 atoms, 243 k-points): 8 s on 4 vCPUs (Intel Xeon).", "r²SCAN single point (7 atoms, 243 k-points): 7 s on 4 vCPUs (Intel Xeon).", "Together these used 60 vCPU-seconds."]}}